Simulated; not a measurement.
{"formula": "Cs2BeS2", "space_group": "P2_1/c", "property": "electric field gradients and quadrupole couplings", "method": {"name": "r²SCAN+rVV10", "program": "dft", "known_error": "In our tests on 74 crystals, 83 quadrupole couplings of various elements lay typically 10% from the measured ones, and within 25% four times in five, though small ones can be far off."}, "notes": ["The gradients are for atoms at rest. Vzz is the tensor's principal value of largest size. A coupling is the size of eQVzz/h, for the isotope's tabulated quadrupole moment Q (Stone, IAEA, INDC(NDS)-0833, 2021). A site's number counts its element's sites in the structure's order.", "The remaining notes are on the crystal's structure and ground state.", "The gap in r²SCAN+rVV10 is typically 20 to 30% too narrow, by our tests."], "caution": "Some of these results are doubtful; see the notes after them.", "structure": {"cell": {"a": 9.32, "b": 7.033, "c": 13.176, "beta": 132.19}, "sites": [["Cs", "4e", 0.0224, 0.1804, 0.3826], ["Cs", "4e", 0.358, 0.1052, 0.2651], ["Be", "4e", 0.359, 0.5719, 0.4787], ["S", "4e", 0.1444, 0.6883, 0.4516], ["S", "4e", 0.4835, 0.6613, 0.4056]], "relaxed_in": "r²SCAN+rVV10", "starting_structure": "a guess, made by putting other elements into another crystal's structure, and relaxing or resizing it with learned potentials"}, "values": {"sites": {"Cs1": {"Vzz_1e21_V_per_m2": 3.75, "asymmetry": 0.98, "isotope": "133Cs", "quadrupole_coupling_size_MHz": 0.311, "highest_NQR_line_MHz": 0.06}, "Cs2": {"Vzz_1e21_V_per_m2": 4.26, "asymmetry": 0.77, "isotope": "133Cs", "quadrupole_coupling_size_MHz": 0.353, "highest_NQR_line_MHz": 0.071}, "Be": {"Vzz_1e21_V_per_m2": 0.98, "asymmetry": 0.36, "isotope": "9Be", "quadrupole_coupling_size_MHz": 1.25, "highest_NQR_line_MHz": 0.641}, "S1": {"Vzz_1e21_V_per_m2": -3.49, "asymmetry": 0.33, "Vzz_axis": "at 86° to its shortest bond (to Be)", "isotope": "33S", "quadrupole_coupling_size_MHz": 5.85, "highest_NQR_line_MHz": 2.98}, "S2": {"Vzz_1e21_V_per_m2": 0.41, "asymmetry": 0.3, "Vzz_axis": "at 64° to its shortest bond (to Be)", "isotope": "33S", "quadrupole_coupling_size_MHz": 0.688, "highest_NQR_line_MHz": 0.349}}}, "ground_state": {"method": "r²SCAN+rVV10", "program": "dft", "energy_above_hull_meV_per_atom": 0, "magnetic_order": "none"}, "notes_on_the_results": {"notes": ["By Löwdin's projections, S1's p orbital along the axis of Vzz holds 1.65 electrons, and the two across it 1.54 each on average; S2's p orbital along the axis of Vzz holds 1.59 electrons, and the two across it 1.53 each on average. These counts move charge from anions to cations, so they compare only between sites with like neighbours, and to about 0.03 electron. In our tests an imbalance of under 0.2 electron followed the gradient poorly.", "Where the asymmetry is near 1, Vzz's sign and axis say little.", "The remaining notes are on the crystal's structure and ground state.", "Learned potentials relaxed some other structures of this formula and put them higher, and DFT didn't calculate them, so one may still be lower."]}, "run_times": {"this_property": ["r²SCAN+rVV10 single point with electric field gradients (20 atoms, 72 k-points): 12 s on 16 vCPUs (AMD EPYC).", "r²SCAN+rVV10 single point (20 atoms, 72 k-points): 22 s on 16 vCPUs (AMD EPYC).", "Together these used 9.1 vCPU-minutes."]}}